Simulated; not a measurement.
{"formula": "In3Bi", "space_group": "I4/mmm", "property": "optical response and colour of a metal", "method": {"name": "r²SCAN+rVV10", "program": "dft", "known_error": "In our tests on 21 metals, its reflectance near 633 nm missed the measured one by 4 percentage points in the median, but by 19 to 28 in copper, TiN and AuAl₂, and in an earlier test by 38 in VN."}, "notes": ["The spectrum is that of independent particles, without local fields or spin–orbit coupling. The free electrons' damping isn't calculated, but taken as 0.1 eV. The transitions between bands are smeared by 0.1 eV, and their lifetimes, which would smooth peaks and dips, are left out.", "A reflectance is a flat surface's at normal incidence, and the colour is that of its mirror reflection in daylight. They and ε are means over polarisations. The film is free-standing and has that mean ε, and the sunlight is AM1.5G. The sphere is far smaller than the wavelength, and a value for a range is a mean over photon energy. The dip is the lowest clear local minimum from 390 to 750 nm, and its place is only rough.", "The lowest plasmon is taken as the first energy at which ε₁ rises through zero with an ε₂ under 2, or under 5 if that zero is sharp. The strongest peak of energy loss can lie far higher. Over 8 eV ε₁ often grazes zero, so the plasmon can be many eV wide, and another zero could have counted. Its energy hasn't been tested against measurement."], "structure": {"cell": {"a": 4.908, "c": 9.187}, "sites": [["In", "2a", 0, 0, 0], ["In", "4d", 0, 0.5, 0.25], ["Bi", "2b", 0, 0, 0.5]], "relaxed_in": "r²SCAN+rVV10", "starting_structure": "a calculated one from the Alexandria database"}, "values": {"unscreened_plasma_energy_of_free_electrons_eV": 8.22, "least_unscreened_plasma_energy_over_polarisations_eV": 7.6, "polarisation_of_plasmon_and_onset": "along c", "lowest_plasmon_eV": 11.2, "interband_onset_eV": null, "reflectance_percent": {"450 nm": 81, "550 nm": 78, "633 nm": 81, "650 nm": 82}, "permittivity_at_633_nm": {"ε1": -31, "ε2": 25}, "dip_in_reflectance": {"wavelength_nm": 560, "reflectance_percent": 78}, "interband_ε2": {"0.5 eV": 98, "0.75 eV": 67, "1 eV": 62, "1.25 eV": 53, "1.5 eV": 44, "2 eV": 23, "3 eV": 11, "5 eV": 1.8}, "plasmonic_quality_−ε1/ε2_at_633_nm": 1.2, "colour_CIELAB": {"L*": 91, "a*": 1, "b*": -1, "C*": 2}, "sunlight_absorbed_by_an_opaque_piece_percent": 18, "daylight_through_a_10_nm_film_percent": 12, "width_of_hyperbolic_range_eV": 0.0, "absorption_of_a_small_sphere_in_water_um2_per_um3": {"400 to 700 nm": 6.4, "700 to 1350 nm": 1.7}, "mean_interband_ε2_from_800_to_2500_nm": 62}, "ground_state": {"method": "r²SCAN+rVV10", "program": "dft", "energy_above_hull_meV_per_atom": 56, "magnetic_order": "none"}, "notes_on_the_results": {"notes": ["The free electrons' plasma energy is 8.22 eV (7.6 across c and 9.3 along c). The plasmon is given for light polarised along c, where the crystal conducts best. With the transitions between bands, the lowest plasmon lies at 11.20 eV, where that polarisation's ε₁ rises through zero and ε₂, with the free electrons' part, is 0.18.", "For light polarised along c, the ε₂ of the transitions between bands is already over 1 at 0.3 eV, the lowest energy that is looked at, so no onset is given. A clear window, in which it stays under 1 just above the plasmon, is looked for only where the plasmon lies under 5 eV.", "The absorption of a small sphere of it in water has no strong, clear peak between 0.5 and 5 eV, but rises to 68 μm² per μm³ by 5 eV. The sphere's plasmon needs ε₁ near −3.5 and a small ε₂."]}, "run_times": {"this_property": ["r²SCAN+rVV10 single point with independent-particle optics (4 atoms, 600 k-points, 60 bands, k·p interpolation between the k-points): 47 s on 4 vCPUs (AMD EPYC)."]}}